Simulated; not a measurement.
{"formula": "C16H12K2O6", "space_group": "P2_1/c", "property": "point defect", "of": {"defect": "O vacancy", "site": ["O", "4e", 0.4186, 0.2395, 0.4211]}, "method": {"name": "HSE06 supercell at one k-point, with the atoms held where r²SCAN+rVV10 left them after a search in PBEsol, and corrected for its size", "program": "VASP 6.6.1, with our DFT code for the band gap and the permittivities, and pydefect 0.10.1 for the correction", "known_error": "Seven anion vacancies' levels were 0.5 eV from measured ones on average."}, "notes": ["Charges from +2 to −2 were calculated, in a supercell of 216 atoms whose images lie 11.2 Å apart. There, at one mean-value k-point, away from Γ, VASP relaxed 15 defect structures with PBEsol, and then, with r²SCAN+rVV10, the best at each charge that the defect held. A relaxation stops, often at its first step in the second functional, once it is predicted to gain under 4 meV more in the first or 8 meV in the second, and that gain is counted. One that runs out of steps may have up to 50 meV left. The size correction (after Kumagai and Oba) uses a static permittivity of 3.1 to 4.4 by axis. Of three sites it is on the one that is lowest at a charge of 0, by 3.01 and 3.09 eV in PBEsol. Its other charges were started only there, and on another site its levels may differ.", "The remaining notes are on the crystal's structure and ground state.", "The gap in r²SCAN+rVV10 is typically 20 to 30% too narrow, by our tests."], "caution": "Some of these results are doubtful; see the notes after them.", "values": {"stable_charges": null, "transition_levels": null}, "structure": {"cell": {"a": 18.119, "b": 3.916, "c": 11.206, "beta": 108.36}, "sites": [["K", "4e", 0.0613, 0.1816, 0.1496], ["H", "4e", 0.1917, 0.7118, 0.2439], ["H", "4e", 0.2321, 0.1177, 0.6132], ["H", "4e", 0.3221, 0.5962, 0.7471], ["H", "4e", 0.362, 0.1891, 0.1178], ["H", "4e", 0.4356, 0.6427, 0.5472], ["H", "4e", 0.492, 0.2308, 0.1055], ["C", "4e", 0.1225, 0.7137, 0.9236], ["C", "4e", 0.2022, 0.5956, 0.9281], ["C", "4e", 0.2288, 0.6548, 0.8255], ["C", "4e", 0.2515, 0.0712, 0.5326], ["C", "4e", 0.3015, 0.5457, 0.8263], ["C", "4e", 0.3249, 0.1822, 0.5353], ["C", "4e", 0.3492, 0.1301, 0.4304], ["C", "4e", 0.4678, 0.068, 0.0228], ["O", "4e", 0.0805, 0.6559, 0.3218], ["O", "4e", 0.1012, 0.674, 0.0197], ["O", "4e", 0.4186, 0.2395, 0.4211]], "relaxed_in": "r²SCAN+rVV10", "starting_structure": "a measured one from the Crystallography Open Database"}, "ground_state": {"method": "r²SCAN+rVV10", "program": "our DFT code", "energy_above_hull_meV_per_atom": 178, "magnetic_order": "none"}, "notes_on_the_results": {"notes": ["VASP then ran HSE06 on two of the defect's structures and on the perfect cell, with the atoms held. Those are the states that were stable in r²SCAN or might become so, and the hybrid hasn't tested any other charge. The valence-band top is the perfect cell's highest level, moved by r²SCAN's step from its k-point to the true top, and the gap of 4.7 eV is HSE06's by our DFT code.", "Its levels in HSE06 aren't settled, since not every run finished soundly.", "Counting from the valence-band top, the study from r²SCAN+rVV10's energies, in the same gap, has no level in the gap.", "These further numbers aren't settled. HSE06 has only a state at a charge of 0, and so no level."]}, "run_times": {"this_property": ["Our DFT code, r²SCAN single point, 2 runs (72 atoms): 9 s (18 k-points) and 20 s (60 k-points) on 16 vCPUs (AMD EPYC).", "Our DFT code, r²SCAN single point with band energies, 3 runs (72 atoms): from 15 s (18 k-points, bands at 11 k-points) to 22 s (18 k-points, bands at 37 k-points) on 16 vCPUs (AMD EPYC), summing to 52 s.", "Our DFT code, HSE06 single point with band energies (72 atoms, 10 k-points, bands at 1 k-point): 3.0 min on 32 vCPUs (AMD EPYC).", "Our DFT code, r²SCAN DFPT Γ-point phonons, permittivity and Born charges with their ground state (72 atoms, 18 k-points, further k-points of its own for the field's response): 4.6 min on 16 vCPUs (AMD EPYC).", "pydefect, finite-size charge corrections, 11 runs: 3 to 5 s each on 4 vCPUs (AMD EPYC), summing to 44 s.", "Its runs, timed or not, include those on the perfect crystal, and the semilocal search for the defect's structures."]}}